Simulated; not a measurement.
{"title": "The resistivity that dilute Cl adds to IrAl", "method": "Plane-wave PAW DFT in our DFT code, at 570 eV with a Fermi–Dirac smearing of 0.1 eV. In a small cell of 64 sites, r²SCAN relaxed each defect from one or more shaken starts with no symmetry, and the lowest end was searched for lower electronic and magnetic states in each functional but LAK, which is run without spin, and only where r²SCAN finds no moment. A moment that gains under 0.01 eV is dropped. That form, and up to two within 0.2 eV of it, were then relaxed with their symmetry held in a large cell of 216 sites at the crystal's own lattice, which chose between them. The resistivity is that of a lone defect in the infinite metal, to all orders in the large cell's self-consistent potential (on 3×3×3 k-points), and is averaged over its equivalent sites and orientations. One at.% is one defect for each 100 of the crystal's atoms. PBEsol, RPBE and LAK take the same structure, scaled to their own volume of the crystal. It's the cold, dilute limit, with no phonons, clusters or Kondo effect, and with no spin–orbit coupling unless that is named.", "our tests": "In our r²SCAN tests on about ten symmetric defects in six good metals, a denser mesh or a smearing of 0.04 eV changed the resistivity by at most 2%, and a cell of half the size by at most 4% (or 5% for one very weak scatterer). On 28 impurities' places, about twice as many fresh starts of the same kinds found nothing lower by more than about 0.01 eV, but other kinds of start often did. The functionals' spread is no bound on the error. Every guest between the sites also had a separate search, which began with it in a host atom's place. That found a lower form for about one in twelve, all in compounds, and their records give that form or tell of it. About half of all the guests between the sites also had a wider search in VASP, which led to a form lower than ours for about 4% of them, so some of the rest probably have one too. Where H, B, C, N, O, F, P, S, Cl or Ar stands for a host atom, it was also searched from farther off that site. That found a lower form or pair at about one site in five, as their records say. Other guests had that search only in a few roomy hosts. About 600 of the searched sites also had a wider search in VASP, which led to a still lower form or pair at about 4% of them, so some of the rest probably have one too.", "lab check": "This method passed its lab check on elemental metals. The main method differed from the measured residual resistivities of 67 solutes and vacancies, in 12 elemental metals, by 30% on average, where our limit for passing is 35%. The 6 vacancies were off by a factor of 1.6 on average (5 too high), and the 12 solutes in cobalt by a factor of 1.6 on average (11 too low). The worst was a magnetic solute, too low by a factor of 4.9 in r²SCAN, but within a quarter in three other functionals. The main method differed from 6 less certain values, among them Ru's only two, by a factor of 2.3 on average. We found no measurement for Rh, Ir or a compound.", "host": {"formula": "IrAl", "structure": "CsCl type", "space group": "Pm-3m (221)", "a, b and c in r²SCAN, Å": [2.994, 2.994, 2.994]}, "defects": [{"defect": "Cl between the sites", "the added resistivity in the dilute limit, in µΩ·cm per at.%, as a mean over directions": {"r²SCAN": 31.4, "PBEsol": 28.8, "RPBE": 29.1, "LAK": 37.7}, "the methods' range, as % of their mean": 28, "that resistivity from the small cell, in r²SCAN": {"relaxed": 21.8, "relaxed, with spin–orbit coupling": 27.3}, "the relaxed defect, in r²SCAN": {"nearest atoms' distances from it, Å (and those of their sites in the perfect crystal)": ["2 Al at 2.09 (1.69)", "2 Ir at 2.17 (1.66)"], "largest move of a host atom, Å": 0.51, "swelling of the crystal at a fixed number of sites, Å³, from the stress": 27.7, "Bader charge, e": -1.02, "host atoms' median Bader charges, e": {"Ir": -2.32, "Al": 2.33}}, "search": {"starts": 4, "of which ended in this form": 4}, "doubts": ["Some of these results are doubtful; see the notes after them."], "notes_on_the_results": {"doubts": ["The small cell's value is 31% lower, so the large one's may not have converged.", "Its r²SCAN energy of formation is about 0.7 eV lower than in the small cell, and so may not have converged.", "Spin–orbit coupling, which these values lack, raises the small cell's by 25%."]}}, {"defect": "Cl on the Ir site", "the added resistivity in the dilute limit, in µΩ·cm per at.%, as a mean over directions": {"r²SCAN": 60.5, "PBEsol": 57.3, "RPBE": 55.3, "LAK": 68.2}, "the methods' range, as % of their mean": 21, "that resistivity from the small cell, in r²SCAN": {"relaxed": 53.1, "with the host's atoms left on their sites": 51.8, "relaxed, with spin–orbit coupling": 61.4}, "the relaxed defect, in r²SCAN": {"nearest atoms' distances from it, Å (and those of their sites in the perfect crystal)": ["4 Al at 2.38 (2.28)", "1 Ir at 2.48 (2.34)", "4 Al at 2.94 (3.02)"], "largest move of a host atom, Å": 0.14, "distance from the site's middle, Å": 0.65, "swelling of the crystal at a fixed number of sites, Å³, from the stress": 7.4, "Bader charge, e": -1.11, "host atoms' median Bader charges, e": {"Ir": -2.32, "Al": 2.33}}, "search": {"starts": 2, "of which ended in this form": 2}, "doubts": ["Some of these results are doubtful; see the notes after them."], "notes_on_the_results": {"doubts": ["Spin–orbit coupling, which these values lack, raises the small cell's by 16%."]}}, {"defect": "Cl on the Al site", "the added resistivity in the dilute limit, in µΩ·cm per at.%, as a mean over directions": {"r²SCAN": 21.0, "PBEsol": 18.7, "RPBE": 17.0, "LAK": 23.6}, "the methods' range, as % of their mean": 33, "that resistivity from the small cell, in r²SCAN": {"relaxed": 35.4, "with the host's atoms left on their sites": 65.7, "relaxed, with spin–orbit coupling": 47.5}, "the relaxed defect, in r²SCAN": {"nearest atoms' distances from it, Å (and those of their sites in the perfect crystal)": ["8 Ir at 2.73 (2.59)", "6 Al at 2.97 (2.99)"], "largest move of a host atom, Å": 0.13, "swelling of the crystal at a fixed number of sites, Å³, from the stress": 7.0, "Bader charge, e": -0.51, "host atoms' median Bader charges, e": {"Ir": -2.31, "Al": 2.33}}, "search": {"starts": 2, "of which ended in this form": 2}, "doubts": ["Some of these results are doubtful; see the notes after them."], "notes_on_the_results": {"doubts": ["The small cell's value is 69% higher, so the large one's may not have converged.", "Its r²SCAN energy of formation is about 0.4 eV lower than in the small cell, and so may not have converged.", "Spin–orbit coupling, which these values lack, raises the small cell's by 34%."]}}], "where it sits": {"about": "Each place's energy over the lowest one's, in eV, with any host atom that it replaces returned to the crystal. Vibrations are left out, and this doesn't say how much dissolves. The energies depend on the host's chemical potentials, and are given at the two outer bounds, where one of its own point defects costs nothing. A compound that forms a second phase first can stop an eV or more short of either. A functional is left out if those defects lack it, or if in it they would form by themselves. A place that is lowest at both bounds is lowest at any composition, and otherwise these don't settle it.", "at the bound that is rich in Ir": {"between the sites": {"PBEsol": 4.09}, "on the Ir site": {"PBEsol": 0.0}, "on the Al site": {"PBEsol": 0.1}}, "at the bound that is rich in Al": {"between the sites": {"PBEsol": 4.26}, "on the Ir site": {"PBEsol": 0.0}, "on the Al site": {"PBEsol": 0.44}}, "halfway between those": {"between the sites": {"PBEsol": 4.18}, "on the Ir site": {"PBEsol": 0.0}, "on the Al site": {"PBEsol": 0.27}}}, "series": ["The resistivity of Cl between the sites in conductors for wiring", "The resistivity of foreign atoms between the sites of IrAl", "The resistivity of Cl in place of an atom in conductors for wiring", "The resistivity of foreign atoms on the Ir site of IrAl", "The resistivity of foreign atoms on the Al site of IrAl"], "structures, in r²SCAN": {"crystal": {"primitive vectors, Å": [[2.9939, 0.0, 0.0], [0.0, 2.9939, 0.0], [0.0, 0.0, 2.9939]], "atoms, Å": ["Ir 0 0 0", "Al 1.497 1.497 1.497"], "supercell, in primitive vectors": [[3, 3, 3], [-3, 3, -3], [-3, -3, 3]]}, "Cl between the sites": {"place in the crystal, Å": [0.0, 0.707, 1.497], "nearest atoms, from there": ["Cl 0 0 0", "Al -1.824 1.028 0", "Al 1.824 1.028 0", "Ir 0 -0.986 -1.928", "Ir 0 -0.986 1.928", "Al 1.478 -2.292 0", "Al -1.478 -2.292 0", "Ir 0 2.483 -1.518", "Ir 0 2.483 1.518", "Ir 2.964 -0.735 -1.521", "Ir 2.964 -0.735 1.521", "Ir -2.964 -0.735 -1.521", "Ir -2.964 -0.735 1.521", "Al -1.435 0.807 2.991", "Al 1.435 0.807 2.991", "Al 1.435 0.807 -2.991", "Al -1.435 0.807 -2.991", "Ir 0 -3.817 1.52", "Ir 0 -3.817 -1.52", "Ir 3.028 2.353 -1.552", "Ir -3.028 2.353 -1.552", "Ir -3.028 2.353 1.552", "Ir 3.028 2.353 1.552", "Al -1.493 3.866 0", "Al 1.493 3.866 0"]}, "Cl on the Ir site": {"place in the crystal, Å": [0.0, 0.0, 0.0], "nearest atoms, from there": ["Cl 0 0.655 0", "Al 1.454 -1.45 -1.454", "Al 1.454 -1.45 1.454", "Al -1.454 -1.45 -1.454", "Al -1.454 -1.45 1.454", "Al -1.573 1.488 1.573", "Al 1.573 1.488 1.573", "Al 1.573 1.488 -1.573", "Al -1.573 1.488 -1.573", "Ir 0 -3.009 0", "Ir 3.087 -0.033 0", "Ir -3.087 -0.033 0", "Ir 0 -0.033 3.087", "Ir 0 -0.033 -3.087", "Ir 0 3.137 0", "Ir 0 2.983 -2.99", "Ir 2.99 2.983 0", "Ir -2.99 2.983 0", "Ir 0 2.983 2.99", "Ir 0 -2.996 2.999", "Ir 0 -2.996 -2.999", "Ir 2.999 -2.996 0", "Ir -2.999 -2.996 0", "Ir 3.011 -0.012 3.011", "Ir 3.011 -0.012 -3.011", "Ir -3.011 -0.012 3.011", "Ir -3.011 -0.012 -3.011"]}, "Cl on the Al site": {"place in the crystal, Å": [1.497, 1.497, 1.497], "nearest atoms, from there": ["Cl 0 0 0", "Ir 1.574 -1.574 -1.574", "Ir 1.574 1.574 -1.574", "Ir 1.574 -1.574 1.574", "Ir -1.574 -1.574 -1.574", "Ir -1.574 -1.574 1.574", "Ir -1.574 1.574 -1.574", "Ir -1.574 1.574 1.574", "Ir 1.574 1.574 1.574", "Al 2.972 0 0", "Al -2.972 0 0", "Al 0 0 2.972", "Al 0 0 -2.972", "Al 0 2.972 0", "Al 0 -2.972 0", "Al 0 2.992 -2.992", "Al 0 -2.992 2.992", "Al 0 -2.992 -2.992", "Al 2.992 2.992 0", "Al 2.992 -2.992 0", "Al 2.992 0 2.992", "Al 2.992 0 -2.992", "Al -2.992 0 2.992", "Al -2.992 2.992 0", "Al 0 2.992 2.992", "Al -2.992 -2.992 0", "Al -2.992 0 -2.992"]}}, "run_times": ["r²SCAN relaxation of the perfect crystal in our DFT code (2 atoms): 7 s on 8 vCPUs (AMD EPYC).", "r²SCAN relaxations from several starts, without symmetry, in our DFT code, 3 runs (64 to 65 atoms): 321 to 699 s each on 16 vCPUs (AMD EPYC).", "r²SCAN search for lower electronic states in our DFT code, 3 runs (64 to 65 atoms): 363 to 540 s each on 16 vCPUs (Intel Xeon).", "PBEsol stresses of the perfect crystal, for its volume, in our DFT code (2 atoms): 11 s on 8 vCPUs (AMD EPYC).", "PBEsol search for lower electronic states in our DFT code, 3 runs (64 to 65 atoms): 91 to 501 s each on 16 vCPUs (AMD EPYC, Intel Xeon).", "RPBE stresses of the perfect crystal, for its volume, in our DFT code (2 atoms): 11 s on 8 vCPUs (AMD EPYC).", "RPBE search for lower electronic states in our DFT code, 3 runs (64 to 65 atoms): 146 to 419 s each on 16 vCPUs (Intel Xeon).", "r²SCAN relaxation in our DFT code, 3 runs (216 to 217 atoms): 84 to 816 s each on 16 vCPUs (AMD EPYC, Intel Xeon).", "r²SCAN residual resistivity in our DFT code, 8 runs (64 to 217 atoms): 36 to 1,521 s each on 16 vCPUs (AMD EPYC, Intel Xeon, Intel Xeon 6975P-C).", "PBEsol residual resistivity in our DFT code, 3 runs (216 to 217 atoms): 261 to 541 s each on 16 vCPUs (AMD EPYC, Intel Xeon).", "RPBE residual resistivity in our DFT code, 3 runs (216 to 217 atoms): 323 to 825 s each on 16 vCPUs (Intel Xeon, Intel Xeon 6975P-C).", "LAK stresses of the perfect crystal, for its volume, in our DFT code (2 atoms): 12 s on 8 vCPUs (AMD EPYC).", "LAK residual resistivity in our DFT code, in which at least one calculation stopped for want of memory: 542 s on 16 vCPUs (Intel Xeon).", "LAK residual resistivity in our DFT code (217 atoms): 26 s on one H100.", "r²SCAN+SOC residual resistivity in our DFT code, 3 runs (64 to 65 atoms): 310 to 584 s each on 16 vCPUs (AMD EPYC, Intel Xeon).", "r²SCAN single point on the perfect supercell in our DFT code, 2 runs (64 to 216 atoms): 9 to 33 s each on 16 vCPUs (AMD EPYC).", "PBEsol single point on the perfect supercell in our DFT code (216 atoms): 27 s on 16 vCPUs (AMD EPYC).", "RPBE single point on the perfect supercell in our DFT code (216 atoms): 32 s on 16 vCPUs (AMD EPYC).", "r²SCAN stresses of the perfect crystal, for its volume, in our DFT code (2 atoms): 9 s on 8 vCPUs (AMD EPYC).", "LAK residual resistivity in our DFT code, 2 runs (216 atoms): 336 to 1,088 s each on 16 vCPUs (Intel Xeon, Intel Xeon 6975P-C)."]}